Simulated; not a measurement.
{"formula": "Sc6FeCo5", "space_group": "Immm", "property": "altermagnetism and spin splitting", "method": {"name": "r²SCAN", "program": "dft", "known_error": "Its classing of a given order agreed with a second analysis for all 137 antiferromagnets in our tests, so it is as sure as the calculated order and structure."}, "notes": ["The remaining notes are on the crystal's structure and ground state.", "r²SCAN puts the magnetic metals Cr, Fe and Co too low in energy beside many of their compounds, so one that has been made can seem unstable, most of all where that element is among its competing phases.", "r²SCAN can give a metal moments that are too large, or that the real one lacks, and can choose the wrong order."], "caution": "The crystal's structure or ground state is in some doubt; see the notes after the results.", "values": {"is_altermagnet": false, "largest_spin_moment_within_a_sphere_μB": 2.28}, "structure": {"cell": {"a": 4.418, "b": 6.415, "c": 13.259}, "sites": [["Sc", "4g", 0, 0.256, 0], ["Sc", "8l", 0, 0.2469, 0.3325], ["Fe", "2b", 0, 0.5, 0.5], ["Co", "2c", 0.5, 0.5, 0], ["Co", "4i", 0, 0, 0.1643], ["Co", "4j", 0.5, 0, 0.3325]], "relaxed_in": "r²SCAN", "starting_structure": "a calculated one from the Alexandria database"}, "ground_state": {"method": "r²SCAN", "program": "dft", "energy_above_hull_meV_per_atom": 48, "magnetic_order": "antiferromagnetic"}, "notes_on_the_results": {"notes": ["In the calculated order, spins are opposed in half of the Co2–Fe pairs at 3.10 Å and in half of the Co1–Co3 pairs at 3.13 Å. An element's sites are numbered as they come in the structure. The real crystal's pattern can be another.", "It isn't an altermagnet, since a translation takes one spin's atoms to the other's, which makes the two spins' bands the same at every k-point. None of the orders that were searched is one.", "The remaining notes are on the crystal's structure and ground state.", "In its magnetic order, a distortion strains the crystal by up to 1.2%, which is averaged out in the structure that is given."]}}